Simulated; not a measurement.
{"formula": "Hf2Ni2InBi", "space_group": "I-42d", "property": "orbital make-up of the electronic states", "method": {"name": "r²SCAN, with Löwdin's projections of the states", "program": "our DFT code", "known_error": "In our tests on 61 crystals, our DFT code and VASP agreed within 0.05 eV on a centre and 1 point on a share nine times in ten, but another choice of orbitals often changes a share by 10 to 60% of itself, and typically moves a centre by 0.1 eV, or by 0.3 for an early metal's d and 0.7 for a metal's p."}, "notes": ["Our DFT code projects the states on free atoms' orbitals, made orthogonal by Löwdin's method, and our own script averages over energy, so counts and shares are approximate.", "A shell's centre is the mean energy of the middle 80% of its filled states, over all its element's atoms, and its marks are the means around their 10% and 90% points. Its count includes its share of the bonds, so a formally empty shell has one too.", "Energies are from the valence-band top, and states are counted down to −12 eV, or −17 for Hf 5d, In 5s, In 5p, Bi 6s and Bi 6p. A shell may have gaps between its marks, so its centre is a mean and needn't be a level. Weight in a distant band can pull a mark far out, and the centre too.", "The shares of the highest filled and the lowest empty state are means over any states that are degenerate with them. Those within 0.3 eV can differ, since a flatter band nearby can outweigh that state.", "The rest of the states lies in shells that aren't named, such as most elements' outer s, or in no orbital, as between the atoms. Most metals' empty p shells aren't projected on, so their neighbours' counts and shares take in part of that weight.", "These states are calculated without spin–orbit coupling, which would split Bi 6p, Hf 5d and In 5p.", "The remaining notes are on the crystal's structure and ground state.", "Without spin–orbit coupling, the gap in r²SCAN of a compound of Pb, Bi or Po can be far wider than the real one, as it is in PbTe and Bi₂Te₃."], "values": {"filled_shells": {"Hf 5d": {"electrons_per_atom": 3.0, "centre_eV": -2.18, "lower_mark_eV": -5.8, "upper_mark_eV": -0.5}, "Ni 3d": {"electrons_per_atom": 8.8, "centre_eV": -2.17, "lower_mark_eV": -3.1, "upper_mark_eV": -1.3}, "In 5s": {"electrons_per_atom": 1.2, "centre_eV": -6.09, "lower_mark_eV": -7.4, "upper_mark_eV": -3.1}, "In 5p": {"electrons_per_atom": 2.6, "centre_eV": -2.23, "lower_mark_eV": -5.2, "upper_mark_eV": -0.5}, "Bi 6s": {"electrons_per_atom": 1.6, "centre_eV": -11.9, "lower_mark_eV": -12.4, "upper_mark_eV": -8.4}, "Bi 6p": {"electrons_per_atom": 3.6, "centre_eV": -3.64, "lower_mark_eV": -5.6, "upper_mark_eV": -1.1}}, "shares_within_0.3_eV_of_the_valence_band_top_percent": {"Hf 5d": 73, "In 5p": 12, "Ni 3d": 6, "Bi 6p": 3, "the rest": 6}, "shares_within_0.3_eV_of_the_conduction_band_bottom_percent": {"Hf 5d": 46, "Ni 3d": 34, "In 5p": 10, "Bi 6p": 5, "the rest": 4}, "shares_of_the_highest_filled_state_percent": {"Hf 5d": 86, "In 5p": 4, "Bi 6p": 2, "Ni 3d": 2, "the rest": 7}, "shares_of_the_lowest_empty_state_percent": {"Hf 5d": 43, "Ni 3d": 40, "In 5p": 10, "Bi 6p": 5, "the rest": 3}}, "structure": {"cell": {"a": 6.136, "c": 12.3}, "sites": [["Hf", "8c", 0, 0, 0.2438], ["Ni", "8d", 0.2511, 0.25, 0.125], ["In", "4a", 0, 0, 0], ["Bi", "4b", 0, 0, 0.5]], "relaxed_in": "r²SCAN", "starting_structure": "a calculated one from the Open Quantum Materials Database"}, "ground_state": {"method": "r²SCAN", "program": "our DFT code", "energy_above_hull_meV_per_atom": 0, "magnetic_order": "none"}, "run_times": {"this_property": ["Our DFT code, r²SCAN single point with density of states (12 atoms, 6×6×6 k-mesh, 10×10×10 k-mesh for the density of states): 48 s on 16 vCPUs (AMD EPYC)."]}}